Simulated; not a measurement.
{"formula": "Sr4HgSn2", "space_group": "R-3m", "property": "refractive index and optical absorption", "method": {"name": "r²SCAN by independent particles, moved to HSE06's gap, without excitons, local fields, phonons or spin–orbit coupling", "program": "dft", "known_error": "In our tests on 54 crystals with direct gaps over 1.2 eV, it missed the refractive index measured below the gap by 3% on average, while Abbe numbers were about a quarter too high, and absorption near the edge was often only half the measured."}, "notes": ["If p, d or f levels of Hg form a band edge, spin–orbit coupling mixes them, which can brighten a weak or forbidden transition, though not one that parity forbids.", "Coordinates of k are in the reciprocal axes of the conventional cell."], "caution": "Some of these results are doubtful; see the notes after them.", "values": {"refractive_index_at_long_wavelengths": 4.2, "electronic_permittivity": 17.6, "refractive_index_at_589_nm": 3.33, "refractive_index_at_589_nm_by_polarisation": {"across c": 3.3, "along c": 3.43}, "birefringence_at_long_wavelengths": 0.083, "birefringence_at_589_nm": 0.123, "abbe_number": null, "onset_of_direct_absorption_at_1_per_μm_eV": 0.99, "onset_above_band_gap_eV": 0.65, "onset_of_direct_absorption_at_10_per_μm_eV": 1.08, "direct_absorption_at_589_nm_per_μm": 77, "efficiency_of_an_ideal_solar_cell_0.5_μm_thick_by_direct_absorption_percent": 4.4}, "structure": {"cell": {"a": 5.681, "c": 27.804}, "sites": [["Sr", "6c", 0, 0, 0.1242], ["Sr", "6c", 0, 0, 0.3744], ["Hg", "3a", 0, 0, 0], ["Sn", "6c", 0, 0, 0.2486]], "relaxed_in": "r²SCAN", "starting_structure": "a calculated one from the Alexandria database"}, "ground_state": {"method": "r²SCAN", "program": "dft", "energy_above_hull_meV_per_atom": 6, "magnetic_order": "none"}, "notes_on_the_results": {"notes": ["Every transition is moved up by 0.12 eV, which makes the least direct gap 0.99 eV, as in HSE06. The band gap in HSE06 is 0.34 eV, and without phonons nothing is absorbed between the two.", "The transition across r²SCAN's least direct gap, at a point near k = (0.43, 0.14, 0.5), is weak: its Kane energy 2|p|²/m is 0.17 eV, as a mean over polarisations (0.07 across c and 0.39 along c). The first transition at that point whose mean Kane energy is 1 eV or more lies 0.95 eV higher. But absorption is strong just above that gap, so the transition across the least direct gap doesn't describe the edge.", "Up to 8 eV, the mean ε₂, smoothed by 0.1 eV, has peaks of 22 at 1.4 eV, 32 at 1.9 eV and 5.0 at 4.9 eV.", "Light of 589 nm lies above the direct gap, so the index there is the real part of a complex one, which we haven't tested and which can change fast with the wavelength. The mean index doesn't rise from 656 nm to 486, where it is 4.68 and 2.24, so it has no Abbe number.", "Sunlight (AM1.5G) offers 68.2 mA/cm² above the band gap of 0.34 eV, of which a film 500 nm thick on a mirror, with no reflection at its front, absorbs 48.5 by direct transitions. With only the radiative loss of a perfect absorber with that gap, a film's efficiency would be 4.4%. With so indirect a gap a real film also absorbs with a phonon's help, as silicon does, and could be far more efficient.", "Spin–orbit coupling, which is left out, narrows the least direct gap by 0.35 eV, and may move the onsets by as much. A solar cell's efficiency could be far from this one.", "The onsets share the error of HSE06's gap. In our tests on 27 semiconductors to which it gave under 1 eV, HSE06 missed the measured gap by 0.2 eV on average.", "The remaining notes are on the crystal's structure and ground state.", "In r²SCAN, a gap as narrow as this crystal's is often half the real one, or less."]}, "run_times": {"this_property": ["HSE06 single point with band energies, 2 runs (7 atoms, 64 k-points): 15 s (bands at 7 k-points) and 23 s (bands at 3 k-points) on 16 vCPUs (AMD EPYC).", "r²SCAN single point with independent-particle optics (7 atoms, 108 k-points, 109 bands, k·p interpolation between the k-points): 68 s on 4 vCPUs (Intel Xeon).", "r²SCAN single point with independent-particle optics (7 atoms, 108 k-points, 1 k-point for the optics, 33 empty bands): 20 s on 4 vCPUs (Intel Xeon).", "Together these used 16 vCPU-minutes."]}}